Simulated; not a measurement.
{"formula": "Ti5C4N", "space_group": "R-3m", "property": "plasma frequency and Fermi velocity", "method": {"name": "r²SCAN", "program": "The DFT code and BoltzTraP2 26.3.1", "known_error": "In our tests on 28 metals, its plasma frequencies missed the measured ones by 13% in the median and were mostly too high, most of all in the magnets Fe and FeSn, at 1.7 and 2.6 times the measured."}, "notes": ["BoltzTraP2 interpolated the bands from 228 irreducible k-points. The sums over the Fermi surface are at 300 K, without spin–orbit coupling. The plasma frequency is Drude's, unscreened. All electrons are taken to have one mean free path λ, which isn't calculated. Correlations that make electrons heavier are left out."], "caution": "The crystal's structure or ground state is in some doubt; see the notes after the results.", "values": {"plasma_frequency_eV": 4.22, "rms_fermi_velocity_1e5_m_per_s": 5.74, "resistivity_times_mean_free_path_1e-16_ohm_m2": 17.0, "lowest_plasma_frequency_eV": 3.6, "highest_plasma_frequency_eV": 4.49, "resistivity_times_mean_free_path_along_best_axis_1e-16_ohm_m2": 15.4, "resistivity_times_mean_free_path_along_worst_axis_1e-16_ohm_m2": 21.5}, "structure": {"cell": {"a": 3.049, "c": 37.266}, "sites": [["Ti", "3a", 0, 0, 0], ["Ti", "6c", 0, 0, 0.2006], ["Ti", "6c", 0, 0, 0.3996], ["C", "6c", 0, 0, 0.1011], ["C", "6c", 0, 0, 0.2997], ["N", "3b", 0, 0, 0.5]], "relaxed_in": "r²SCAN", "starting_structure": "a calculated one, made by putting other elements into a structure from the Materials Project or the Crystallography Open Database and relaxing it with the learned potential PET-OMat"}, "ground_state": {"method": "r²SCAN", "program": "dft", "energy_above_hull_meV_per_atom": 8, "magnetic_order": "none"}, "notes_on_the_results": {"notes": ["The plasma frequency is 4.49 eV in the ab plane and 3.60 along c, with a root mean square of 4.22. On their own k-mesh, these sums have 0.21 states per eV and atom at the Fermi level.", "The resistivity times λ is 15.4 × 10⁻¹⁶ Ω m² in the ab plane and 21.5 along c, with a harmonic mean of 17.0.", "The remaining notes are on the crystal's structure and ground state.", "The crystal lies 8 meV per atom above another structure of this formula, one from Alexandria in space group Immm."]}, "run_times": {"this_property": ["r²SCAN single point with band energies (10 atoms, 578 k-points, bands at 72 k-points): 9 s on 4 vCPUs (AMD EPYC).", "r²SCAN single point with band energies, 2 runs (10 atoms, 578 k-points): 7 s (bands at 228 k-points) and 10 s (bands at 320 k-points) on 16 vCPUs (AMD EPYC).", "BoltzTraP2, band interpolation and Boltzmann transport, 2 runs (10 atoms, 6 bands): 7 s (72 irreducible k-points) and 7 s (228 irreducible k-points) on 4 vCPUs (AMD EPYC).", "Together these used 6.1 vCPU-minutes."]}}